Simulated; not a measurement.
{"property": "core-level binding energies and their shifts (XPS)", "surface": "α-cristobalite SiO₂(101) with 4.9 single silanols per nm²", "species": "What this step leaves on the surface.", "step": "Hydrogen abstraction by a radical, on α-cristobalite SiO₂(101) with 4.9 single silanols per nm²: first Sn(NMe₂)₄ binds at O–H and loses NMe₂ as HNMe₂; and in this step the radical H takes a hydrogen from the grafted group's NMe₂", "equation": "O–Sn(NMe₂)₃* + H → O–Sn(NMe₂)₂(NMeCH₂)* + H₂", "notation": "A star marks what is bound to the surface. The atoms before a grafted atom count the surface's hydrogens that its ligands have taken, and it may be bonded to more. NMe₂ is dimethylamido.", "molecules": ["Sn(NMe₂)₄, tetrakis(dimethylamido)tin (TDMASn)", "H, hydrogen atom"], "structure_from": "r²SCAN+rVV10 in our DFT code relaxed it, after a search with a learned potential. Nothing here shows that the step occurs, and the product may have lower forms.", "series": ["Core levels after a step on α-cristobalite SiO₂(101) with 4.9 single silanols per nm²: first M(NMe₂)₄ binds at O–H and loses NMe₂ as HNMe₂; and in this step the radical H takes a hydrogen from the grafted group's NMe₂, changing the central atom M", "Core levels after a step on α-cristobalite SiO₂(101) with 4.9 single silanols per nm²: first SnL₄ binds at O–H and loses L as HL; and in this step the radical H takes a hydrogen from the grafted group's L, changing the ligand L", "Core levels after a step on α-cristobalite SiO₂(101) with 4.9 single silanols per nm²: first a precursor of Sn binds at O–H and loses NMe₂ as HNMe₂; and in this step the radical H takes a hydrogen from the grafted group's NMe₂, changing the rest of the precursor", "Core levels after a step on α-cristobalite SiO₂(101) with 4.9 single silanols per nm²: first Sn(NMe₂)₄ binds at O–H and loses NMe₂ as HNMe₂; and in this step the radical R takes a hydrogen from the grafted group's NMe₂, changing the radical R"], "slab": "The slab was cut from the bulk crystal, with two sheets of tetrahedra. Its lowest layers are held at the bulk's places, and their cut bonds are capped with H. Its top was annealed with the learned potential PET-MAD-S 1.6, and r²SCAN+rVV10 then chose among several forms. Here its cell has 64 O, 32 Si, 32 H, Sn, 6 C and 3 N in all, on 1.63 nm², which makes 0.61 of the added species per nm².", "definition": "A binding energy is the energy that takes one electron out of that atom's core shell, with the other electrons relaxed and the nuclei held, as in the main line of an X-ray photoelectron spectrum (XPS). It counts from the clean face's vacuum level, with the substrate's own lines held where they are on the clean face, as spectra are aligned in practice. A measured spectrum counts from the sample's Fermi level, and so lies several eV lower, so it's the distances between the lines here, the substrate's included, that compare with one. A shift is this line less the other, so that a positive one is a higher binding energy. Its initial-state part is the change in the depth of the shell's Kohn–Sham level without a hole, and its final-state part is the rest, which is negative where the hole is better screened. Satellites, multiplets and vibrations are left out.", "method": "Plane-wave PAW DFT in VASP 6.6.1, in r²SCAN, HSE06 and PBEsol, all on that one structure, with a cutoff of 450 eV, real-space projectors, Gaussian smearing of 0.05 eV, the Γ point, and the Coulomb kernel cut off across the vacuum. The PAW files are O, Si_GW, H, Sn_d, C and N_GW. Each energy is the difference of two self-consistent total energies, with and without the hole (ΔSCF). The hole is spherical and has no spin, and the rest of the core is frozen. The runs are spin-polarised, with the total moment held at 1 μB. The electron leaves the slab. Our own classical correction turns the thin slab, with a hole in every cell, into a thick solid with one hole. It treats the hole as a charge in a layered dielectric (after Komsa and Pasquarello, Phys. Rev. Lett. 110, 095505, 2013), whose permittivity is the slab's own answer to a field in r²SCAN. With a hole the bands' fillings are held, with few or no empty bands, so VASP's warnings of too few bands and of their order are expected. The energy is minimised until a step gains under 3 meV, or for at most 21 steps (twice, if those still gain over 30), in PBEsol from the ground state's orbitals, and then in each other functional from the last one's. That aims at the state which grows out of the ground state, though where the hole pulls an empty level down, electrons can drift into it. Charges are Bader's, from critic2, and count the hole's own. They're only a rough guide to a shift, since a hole makes its atom's basin swell, and the border between two atoms of one element moves easily. So a species' gain of Bader electrons overstates what the hole draws from the slab, most of all where its atom is bonded to the surface. A bond here is a distance within about 0.4 Å of the sum of two covalent radii.", "scale": "The calculation gives only differences, so each functional is made to match one measured line of each element, which no shift depends on: Sn 3d5/2 at 484.9 eV from the Fermi level in white tin (as given by the X-Ray Data Booklet), with HSE06 made to match r²SCAN on SnMe4 gas instead; N 1s at 405.52 eV in NH3 gas (as given by Jana and Herbert, 2023); C 1s at 290.84 eV in CH4 gas (as given by Wang and Chong, 2025); O 1s at 539.9 eV in H2O gas (as given by Ozaki et al., 2016); Si 2p3/2 at 107.1 eV in SiH4 gas (our estimate from the 107.3 eV that Ozaki et al., 2016 give for Si 2p, which we take for the doublet's centre). ", "known_errors": "Our lab check was on OH, water and small molecules on oxides, half of them on TiO₂. r²SCAN missed 14 measured shifts between two lines of one element in one sample by 0.30 eV on average, or 11% of their mean size (HSE06 by 0.31 eV and PBEsol by 0.29 eV), and by 1.1 at most, and had the right sign in 14 of the 14 of 0.2 eV or more. It missed 4 distances between lines of unlike elements by 0.34 eV on average, or 0.16% (HSE06 by 0.26 eV and PBEsol by 0.53 eV), and by 0.5 at most. That met our own marks. It had no case like this one, with such a species on this sort of substrate, so these values' errors may be larger. The scale of Sn is set in a metallic crystal, and carries over to other materials less well. On such scales r²SCAN's binding energies of gases were off from measurements by -0.1 to +0.1 eV for Sn, -1.2 to -0.3 eV for Ti, -1.1 to -0.3 eV for Cr, +0.3 to +0.4 eV for Fe and +0.2 to +0.9 eV for Co (at most 0.3%), and no other element was tested. A distance between such a line and another element's has that error too, and shifts between like compounds should be surer. On the molecules by which we chose the PAW files, r²SCAN's shifts differed on average from those of all-electron PySCF, whose whole core relaxes, by 0.03 eV for Sn (1%; 5 molecules; 0.17 eV in the final-state part alone), 0.04 eV for N (1%; 8 molecules; 0.02 eV in the final-state part alone), 0.05 eV for C (1%; 10 molecules; 0.03 eV in the final-state part alone), 0.03 eV for O (2%; 8 molecules; 0.05 eV in the final-state part alone) and 0.18 eV for Si (7%; 6 molecules; 0.11 eV in the final-state part alone). In tests on a few insulators and semiconductors, a line moved by 0.03 eV on average and 0.16 at most with the holes twice as far apart, at the same coverage (21 holes, in PBEsol); by 0.03 eV on average and 0.10 at most with a thicker slab (9 holes, in PBEsol); by 0.01 eV on average and 0.08 at most with a finer k-mesh (15 holes, in PBEsol); by 0.03 eV on average and 0.13 at most with a cutoff of 600 eV and exact projectors (9 holes, in r²SCAN). Between our thin slabs of one compound, the distance of the substrate's own lines from each other varies by up to about 0.4 eV (0.7 in SrTiO₃). No shift of a surface species from a free molecule was checked against measurements, and such a one also has the error of the face's vacuum level. The lines are for this coverage, and include the field of the species in the other cells. In three PBEsol tests outside metals, a quarter of the coverage moved a line by 0.14 to 0.37 eV, or 14 to 27% of the species' change to the vacuum level. A line also depends on its structure: bonds 0.02 Å shorter moved one molecule's Hf 4f by 0.22 eV.", "substrate": {"about": "Its own lines are of a hole on one atom near the clean slab's middle, which is only 4 Å under its outermost atoms, moved by their initial-state shifts to the mean of that element's atoms there.", "binding_energy_eV": {"Si 2p3/2": {"r²SCAN": 108.64, "HSE06": 108.69, "PBEsol": 108.4}, "O 1s": {"r²SCAN": 537.97, "HSE06": 537.95, "PBEsol": 537.94}}, "electronic_permittivity_in_the_slab's_middle_in_r²SCAN": 2.2, "change_of_the_vacuum_level_from_the_clean_face's_in_r²SCAN_eV": -0.79}, "lines": [{"line": "Sn 3d5/2", "atom": "Sn1", "which_is": "Sn in C6H17N3Sn, bonded to 3 N, and to O of the surface", "atoms_like_it_with_itself": 1, "bond_lengths_ang": {"N": [2.03, 2.04, 2.06], "surface O": [1.95]}, "height_over_the_clean_face's_outermost_heavy_atom_ang": 1.5, "doubt": "Its energy was slow to settle, probably as electrons drifted into a level that the hole pulls down. So every functional's value may include some or all of that transfer, and a measured line may be split, or lie higher. ", "binding_energy_eV": {"r²SCAN": 492.66, "HSE06": 492.85, "PBEsol": 492.45}, "shifts": [{"from": "free Sn(NMe2)4's Sn bonded to 4 N", "eV": {"r²SCAN": 1.18, "HSE06": 1.27, "PBEsol": 1.12}, "initial-state_part_in_r²SCAN_eV": 1.78, "final-state_part_in_r²SCAN_eV": -0.6}], "in_r²SCAN": {"bader_charge_without_and_with_the_hole_e": [2.17, 2.35], "species'_gain_of_bader_electrons_with_the_hole": 0.17, "correction_for_the_hole's_images_already_included_eV": 2.25}}, {"line": "N 1s", "atom": "N2", "which_is": "N in C6H17N3Sn, bonded to 2 C and Sn", "atoms_like_it_with_itself": 3, "bond_lengths_ang": {"C": [1.46, 1.47], "Sn": [2.04]}, "hydrogen_bonds": ["accepted from O, 1.94 Å from the H"], "height_over_the_clean_face's_outermost_heavy_atom_ang": 1.7, "doubt": "Its energy was slow to settle, probably as electrons drifted into a level that the hole pulls down. So every functional's value may include some or all of that transfer, and a measured line may be split, or lie higher. ", "binding_energy_eV": {"r²SCAN": 404.36, "HSE06": 404.51, "PBEsol": 404.46}, "shifts": [{"from": "free Sn(NMe2)4's N bonded to 2 C and Sn", "eV": {"r²SCAN": 0.99, "HSE06": 1.07, "PBEsol": 0.92}, "initial-state_part_in_r²SCAN_eV": 1.69, "final-state_part_in_r²SCAN_eV": -0.7}], "in_r²SCAN": {"bader_charge_without_and_with_the_hole_e": [-1.24, -1.17], "species'_gain_of_bader_electrons_with_the_hole": 0.13, "range_of_the_like_atoms'_initial-state_shifts_from_this_one_eV": [0.0, 0.17], "correction_for_the_hole's_images_already_included_eV": 2.26}}, {"line": "C 1s", "atom": "C3", "which_is": "C in C6H17N3Sn, bonded to 3 H and N", "atoms_like_it_with_itself": 5, "bond_lengths_ang": {"H": [1.09, 1.1, 1.1], "N": [1.47]}, "height_over_the_clean_face's_outermost_heavy_atom_ang": 2.0, "binding_energy_eV": {"r²SCAN": 291.46, "HSE06": 291.54, "PBEsol": 291.34}, "shifts": [{"from": "free Sn(NMe2)4's C bonded to 3 H and N", "eV": {"r²SCAN": 0.49, "HSE06": 0.56, "PBEsol": 0.39}, "initial-state_part_in_r²SCAN_eV": 1.11, "final-state_part_in_r²SCAN_eV": -0.62}], "in_r²SCAN": {"bader_charge_without_and_with_the_hole_e": [0.33, -0.79], "species'_gain_of_bader_electrons_with_the_hole": 0.08, "range_of_the_like_atoms'_initial-state_shifts_from_this_one_eV": [-0.21, 0.17], "correction_for_the_hole's_images_already_included_eV": 2.28}}, {"line": "C 1s", "atom": "C4", "which_is": "C in C6H17N3Sn, bonded to 2 H and N", "atoms_like_it_with_itself": 1, "bond_lengths_ang": {"H": [1.08, 1.08], "N": [1.38]}, "height_over_the_clean_face's_outermost_heavy_atom_ang": 3.7, "doubt": "The atom has a moment, so its measured line is split by the hole's spin, and this is only about the mean of those parts.", "binding_energy_eV": {"r²SCAN": 290.43, "HSE06": 290.46, "PBEsol": 290.39}, "shifts": [{"from": "free Sn(NMe2)4's C bonded to 3 H and N", "eV": {"r²SCAN": -0.54, "HSE06": -0.52, "PBEsol": -0.55}, "initial-state_part_in_r²SCAN_eV": 0.62, "final-state_part_in_r²SCAN_eV": -1.16}], "in_r²SCAN": {"bader_charge_without_and_with_the_hole_e": [0.34, -0.63], "species'_gain_of_bader_electrons_with_the_hole": 0.09, "moment_without_and_with_the_hole_muB": [0.36, 0.25], "correction_for_the_hole's_images_already_included_eV": 2.34}}, {"line": "O 1s", "atom": "O5", "which_is": "surface O bonded to Si, and to Sn of the species", "atoms_like_it_with_itself": 1, "bond_lengths_ang": {"Si": [1.6], "species Sn": [1.95]}, "height_over_the_clean_face's_outermost_heavy_atom_ang": -0.4, "binding_energy_eV": {"r²SCAN": 537.07, "HSE06": 537.04, "PBEsol": 537.01}, "shifts": [{"from": "the substrate's own line", "eV": {"r²SCAN": -0.91, "HSE06": -0.91, "PBEsol": -0.93}, "initial-state_part_in_r²SCAN_eV": -0.29, "final-state_part_in_r²SCAN_eV": -0.62}], "in_r²SCAN": {"bader_charge_without_and_with_the_hole_e": [-1.48, -0.85], "correction_for_the_hole's_images_already_included_eV": 2.13}}], "agreement_of_the_functionals": {"shifts_whose_sign_they_agree_on": 5, "shifts_whose_sign_they_disagree_on": 0, "their_mean_span": "0.10 eV, or 13% of the shifts' mean size"}, "clean_face's_top_atoms'_binding_energies_in_r²SCAN_eV": ["O bonded to H and Si, 0.3 Å deep: 538.52", "O bonded to 2 Si, 1.3 Å deep: 538.13", "O bonded to 2 Si, 1.9 Å deep: 538.04", "O bonded to 2 Si, 2.9 Å deep: 537.98"], "structure": {"about": "In Å, with z along the outward normal. The atoms with lines are numbered, and the rest of the species and the slab's nearest atoms follow.", "cell_ang": [[12.857, 0.0, 0.0], [-2.052, 12.692, 0.0], [0.0, 0.0, 23.0]], "atoms": ["Sn1 0.00 0.00 0.00", "N2 1.51 -1.36 0.16", "C3 1.71 2.49 0.51", "C4 -1.74 -0.97 2.17", "O5 -0.46 -0.01 -1.89", "C -0.49 2.50 1.51", "N 0.34 1.98 0.42", "H -1.50 2.11 1.44", "H -0.55 3.59 1.42", "H -0.09 2.26 2.50", "H 2.16 2.31 1.49", "H 2.34 2.04 -0.25", "H 1.70 3.58 0.35", "C 2.46 -1.20 1.26", "C 0.99 -2.73 0.09", "H 2.84 -0.18 1.29", "H 2.04 -1.46 2.24", "H 3.31 -1.87 1.08", "H 1.82 -3.41 -0.11", "H 0.27 -2.83 -0.72", "H 0.50 -3.04 1.02", "C -3.02 -0.23 0.25", "N -1.75 -0.63 0.83", "H -2.89 0.06 -0.79", "H -3.48 0.61 0.79", "H -3.72 -1.08 0.27", "H -0.83 -1.37 2.60", "H -2.69 -1.16 2.65", "Si -0.54 -0.76 -3.30", "H -0.33 2.82 -0.85", "H 2.67 -0.54 -1.16", "O 3.26 0.20 -1.39", "O 3.50 -3.32 -1.79", "O 0.04 0.26 -4.42", "O -0.87 3.45 -1.43", "O -2.05 -1.22 -3.67", "O 0.31 -2.14 -3.32", "O -3.37 0.99 -3.40", "O -0.83 -4.51 -2.81", "O -4.54 -1.34 -2.81", "H 4.42 -3.16 -1.54", "O 1.99 1.66 -3.23", "Si 3.35 0.85 -2.87", "Si -3.52 -0.57 -3.80", "Si 0.22 -3.70 -3.74", "H -2.93 3.11 -1.55", "Si 0.83 1.68 -4.36", "O -3.87 3.06 -1.80", "O 4.60 1.89 -2.82", "O 1.70 -4.30 -3.48", "Si 3.26 -3.95 -3.27", "O 0.88 5.01 -2.80"]}, "run_times": ["the ground state of a slab in VASP, in PBEsol and then r²SCAN and then HSE06, with its answer to a field (138 atoms): 2,389 s on 16 vCPUs (AMD EPYC).", "a core hole of a slab in VASP, in PBEsol and then r²SCAN and then HSE06, 5 runs (138 atoms): 1,399 to 2,680 s each on 16 vCPUs (AMD EPYC, Intel Xeon)."]}